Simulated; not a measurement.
{"formula": "CuMgZn2S4", "space_group": "I-42m", "property": "relaxed structure and formation energy", "method": {"name": "r²SCAN", "program": "dft", "known_error": "On compounds other than oxides and halides in our tests, it missed measured formation enthalpies by 0.06 eV per atom and volumes by 1.6% on average. Its competing phases and elements may have used any of our builds. Put on one zero, their energies agreed within 0.13 meV per atom in nine of ten, but about one magnetic run in fifty ended in another state."}, "notes": ["A learned potential took the relaxation's first steps, and DFT finished it. No distortion of lower symmetry was looked for, except any that an order of spins or orbitals brings, so the crystal may be unstable against one.", "The hull is built from a list of measured and predicted phases of these elements, in the same method. Most of those were relaxed by a learned potential and then loosely by DFT, which in a few left the potential's cell as it was.", "In our tests the cohesive energies of 22 transition metals missed by 0.4 eV per atom on average, and a compound carries its elements' errors in proportion.", "The states at the Fermi level are averaged over about 0.1 eV.", "Our list of phases has no other structure of this formula, so none was compared."], "caution": "Some of these results are doubtful; see the notes after them.", "values": {"formation_energy_eV_per_atom": -0.893, "energy_above_hull_meV_per_atom": 91, "cohesive_energy_eV_per_atom": 3.44, "band_gap_eV": 0.0, "states_at_fermi_level_per_eV_per_atom": 0.64, "unenhanced_sommerfeld_coefficient_mJ_per_K2_per_mol_of_atoms": 1.5, "density_g_per_cm3": 3.63, "volume_Å3_per_atom": 19.84, "magnetic_order": "ferromagnetic", "kind_of_order_is_decided_in_this_method": false, "net_moment_μB_per_formula_unit": 0.8, "dimensions_of_bonding": 3, "is_polar": false, "nearest_neighbours_Å": {"Cu–S": 2.29, "Zn–S": 2.33, "Mg–S": 2.44}, "neighbours": {"Cu": "4 S at 2.29 Å [CuS₄ tetrahedron, angles 104 to 112°]", "Mg": "4 S at 2.44 Å [MgS₄ tetrahedron]", "Zn": "4 S at 2.33 Å [ZnS₄ tetrahedron]", "S": "1 Cu at 2.29 Å, 2 Zn at 2.33 Å and 1 Mg at 2.44 Å"}, "shortest_distances_of_other_pairs_Å": {"Cu–Mg": 3.8, "Zn–Zn": 3.8, "Cu–Zn": 3.85, "Mg–Zn": 3.85}, "lowest_mixture_of_other_formulas": [{"formula": "ZnS", "space_group": "F-43m", "share_of_atoms": 0.5, "formation_energy_eV_per_atom": -0.982, "structure_is_from": "the Materials Project"}, {"formula": "MgS", "space_group": "Fm-3m", "share_of_atoms": 0.25, "formation_energy_eV_per_atom": -1.677, "structure_is_from": "the Materials Project"}, {"formula": "CuS", "space_group": "R-3m", "share_of_atoms": 0.25, "formation_energy_eV_per_atom": -0.293, "structure_is_from": "our own calculations"}], "energy_above_that_mixture_meV_per_atom": 91}, "structure": {"cell": {"a": 5.368, "c": 11.012}, "sites": [["Cu", "2a", 0, 0, 0], ["Mg", "2b", 0, 0, 0.5], ["Zn", "4d", 0, 0.5, 0.25], ["S", "8i", 0.2375, 0.2375, 0.1276]], "relaxed_in": "r²SCAN", "before_relaxation": {"source": "a calculated one from the Alexandria database", "space_group": "I-42m", "cell": {"a": 5.416, "c": 11.087}, "sites": [["Cu", "2a", 0, 0, 0], ["Mg", "2b", 0, 0, 0.5], ["Zn", "4d", 0, 0.5, 0.25], ["S", "8i", 0.2373, 0.2373, 0.127]]}}, "notes_on_the_results": {"notes": ["Through its 4 S, Cu shares corners with 4 Mg and 8 Zn. Through its 4 S, Mg shares corners with 4 Cu and 8 Zn. Through its 4 S, Zn shares corners with 4 Cu, 4 Mg and 4 Zn (Zn–S–Zn 109°).", "The formation energy is relative to fcc Cu, hcp Mg, hcp Zn and orthorhombic S₈.", "The CuS in the mixture lies 8 meV per atom below a measured form, which is in space group P6_3/mmc (COD 9009723).", "The magnetic order is undecided, since the lowest states are too close to rank with confidence. DFT often gives a metal weak moments that the real one lacks, so this one's may not be real."]}, "run_times": {"relaxation_and_ground_state": ["The learned potential PET-MAD, first guess at the structure, which DFT may not use (8 atoms): 13 s on 4 vCPUs (Intel Xeon).", "r²SCAN single point, 9 runs: from 8 s (8 atoms, 75 k-points, spin-polarised, light settings) to 31 s (8 atoms, 600 k-points, spin-polarised) on 4 vCPUs (AMD EPYC), summing to 2.1 min.", "r²SCAN single point, 3 runs (16 atoms, spin-polarised): from 12 s (128 k-points, light settings) to 19 s (300 k-points) on 16 vCPUs (AMD EPYC), summing to 46 s.", "r²SCAN relaxation (8 atoms, 245 k-points, spin-polarised, 5 steps): 14 s on 16 vCPUs (AMD EPYC).", "r²SCAN single point with band energies (8 atoms, 600 k-points, bands at 153 k-points, spin-polarised): 21 s on 16 vCPUs (AMD EPYC).", "r²SCAN single point with band energies (8 atoms, 600 k-points, bands at 10 k-points, spin-polarised): 32 s on 4 vCPUs (AMD EPYC).", "Together these used 33 vCPU-minutes."]}}